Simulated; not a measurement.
{"formula": "Ba2GdInTe5", "space_group": "Cmc2_1", "property": "relaxed structure and ground state", "method": {"name": "PBE0", "program": "dft", "in_general": "The crystal is relaxed with density functional theory in a plane-wave PAW code, using PBE0, a hybrid functional with a quarter of exact exchange, with spin. DFT starts from a learned potential's guess (PET-MAD or PET-OMat) where that lies near the starting structure, and from the starting structure too where the guess goes far. A few collinear magnetic orders are tried wherever a moment survives, and the relaxation keeps the starting symmetry unless such an order lowers it. All this is at 0 K, for perfectly ordered crystals, without zero-point energy, spin–orbit coupling, a Hubbard U or long-range dispersion forces. Here r²SCAN relaxes each crystal first and searches its magnetic orders. PBE0 then relaxes it again on a coarser k-mesh, and its energy is corrected to the usual mesh by the change that r²SCAN shows between the two. In HSE06, where we tested it, that leaves an error of about 2 meV per atom in an insulator, and up to 20 in a metal. Where both functionals give a crystal no moments and a gap of over 0.15 eV, and r²SCAN shows that the coarser mesh displaces its structure, that is corrected in the same way.", "caveats": ["Spin–orbit coupling, which is left out, may narrow this gap. In our tests on 257 tellurides, pooled over methods from PBE and r²SCAN to hybrids and G₀W₀, it took 0.2 eV off the gap in the median, and up to 0.6."]}, "caution": "Some of these results are doubtful; see the notes after them.", "structure": {"cell": {"a": 4.566, "b": 20.576, "c": 14.237}, "sites": [["Ba", "4a", 0, 0.1189, 0], ["Ba", "4a", 0, 0.1289, 0.3665], ["Gd", "4a", 0, 0.21, 0.6627], ["In", "4a", 0, 0.4406, 0.2458], ["Te", "4a", 0, 0.0518, 0.6292], ["Te", "4a", 0, 0.2907, 0.0173], ["Te", "4a", 0, 0.3103, 0.3173], ["Te", "4a", 0, 0.3561, 0.681], ["Te", "4a", 0, 0.4975, 0.9156]], "relaxed_in": "PBE0", "starting_structure": "a measured one from the Crystallography Open Database", "before_relaxation": {"space_group": "Cmc2_1", "cell": {"a": 4.501, "b": 20.064, "c": 14.078}, "sites": [["Ba", "4a", 0, 0.1191, 0], ["Ba", "4a", 0, 0.1308, 0.3674], ["Gd", "4a", 0, 0.2091, 0.6648], ["In", "4a", 0, 0.4442, 0.2483], ["Te", "4a", 0, 0.0499, 0.631], ["Te", "4a", 0, 0.292, 0.0218], ["Te", "4a", 0, 0.3097, 0.3166], ["Te", "4a", 0, 0.3562, 0.6818], ["Te", "4a", 0, 0.4959, 0.9207]]}}, "values": {"volume_Å3_per_atom": 37.16, "density_g_per_cm3": 5.88, "formation_energy_eV_per_atom": -1.55, "band_gap_eV": 2.11, "least_direct_gap_eV": 2.11, "magnetic_order": "antiferromagnetic", "net_spin_moment_μB_per_formula_unit": 0.0, "largest_atomic_spin_moment_μB": 7.04}, "measured": ["The calculation began from the structure of COD 4330903 (Yin et al., Inorganic Chemistry, 2012, doi:10.1021/ic301655e)."], "notes_on_the_results": {"notes": ["Relaxed Ba₂GdInTe₅: space group Cmc2_1, 18 atoms in the primitive cell, 37.16 Å³ per atom, 5.88 g/cm³", "Neighbours: Ba1 and Ba2 have 8 Te at 3.48 to 4.06 Å. Gd has 6 Te at 3.02 to 3.29 Å [GdTe₆ octahedron, angles 84 to 96°]. In has 4 Te (1 at 2.73, 2 at 2.83 and 1 at 2.87 Å) [InTe₄, with angles of 97, 105, 108 and 120°]. Te1 has 2 In at 2.83 Å (108° apart), 1 Gd at 3.29 Å and 2 Ba at 3.96 and 4.06 Å. Te2 has 2 Gd at 3.08 Å (96° apart) and 3 Ba at 3.54 Å. Te3 has 1 In at 2.87 Å, 2 Gd at 3.20 Å and 3 Ba (2 at 3.75 and 1 at 3.80 Å). Te4 has 1 Gd at 3.02 Å and 4 Ba (2 at 3.48 and 2 at 3.50 Å). Te5 has 1 In at 2.73 Å and 4 Ba (2 at 3.53 and 2 at 3.59 Å).", "Formation energy: −1.550 eV per atom, from bcc Ba (space group Im-3m), ferromagnetic hcp Gd (space group P6_3/mmc), tetragonal In (space group I4/mmm) and trigonal Te (space group P3_121).", "Magnetism: undecided, since PBE0 can't rank its best parallel and opposed orders. The results here are for the one that is antiferromagnetic, with no net moment. Spins are opposed in all of the Gd–Gd pairs at 4.57 Å. The spins form (110) layers 1.9 to 2.6 Å apart, two up and two down. The moments within atomic spheres, whose radii are about 0.4 of each atom's shortest bond and so grow with it, are Gd ±7.04 μB. r²SCAN searched the magnetic orders from seven collinear starts, and its best with opposed spins was then relaxed in PBE0, as were parallel spins. In PBE0 it lies 0.5 meV per Gd below them, which is too little to rank them. The order that can't be ranked against this one has a net moment. In r²SCAN itself, the best order with opposed spins lies 0.7 meV per Gd below parallel spins.", "This order shifts atoms by up to 0.01 Å, which is averaged out in the structure above.", "r²SCAN had relaxed the crystal to 37.39 Å³ per atom.", "Band gap (PBE0): 2.11 eV, direct. That is in the zone of the magnetic cell, which is twice as large as the crystal's primitive cell and folds its bands. Spin–orbit coupling, which is left out, may narrow this gap. In our tests on 257 tellurides, pooled over methods from PBE and r²SCAN to hybrids and G₀W₀, it took 0.2 eV off the gap in the median, and up to 0.6. On this structure r²SCAN's gap is 1.14 eV, and direct."]}, "run_times": {"this_calculation": ["The learned potential PET-OMat, first guess at the structure, which DFT may not use (18 atoms): 18 s on 4 vCPUs (AMD EPYC).", "r²SCAN single point, 11 runs (spin-polarised): from 22 s (36 atoms, 2 k-points) to 3.2 min (36 atoms, 6 k-points, light settings) on 4 vCPUs (AMD EPYC), summing to 9.2 min.", "r²SCAN single point, 6 runs (spin-polarised): from 17 s (36 atoms, 5 k-points, light settings) to 83 s (36 atoms, 36 k-points) on 16 vCPUs, summing to 4.9 min.", "r²SCAN relaxation, 4 runs (spin-polarised): from 41 s (18 atoms, 20 k-points, 7 steps) to 5.4 min (36 atoms, 40 k-points, 3 steps) on 16 vCPUs, summing to 8.6 min.", "PBE0 single point, 3 runs (spin-polarised): from 39 s (36 atoms, 2 k-points) to 97 s (18 atoms, 10 k-points) on 32 vCPUs, summing to 2.9 min.", "PBEsol+U single point, 3 runs (spin-polarised): from 19 s to 53 s (both of those: 36 atoms, 3 k-points) on 4 vCPUs (AMD EPYC), summing to 1.8 min.", "PBE0 single point, 3 runs (spin-polarised): from 4.3 min (18 atoms, 10 k-points) to 7.4 min (36 atoms, 2 k-points) on 32 vCPUs, summing to 18 min.", "PBE0 relaxation, 3 runs (spin-polarised): from 51 s (36 atoms, 2 k-points, 2 steps) to 2.5 min (36 atoms, 2 k-points, 6 steps) on 32 vCPUs (AMD EPYC), summing to 5.2 min.", "r²SCAN single point with band energies, 2 runs (36 atoms, 36 k-points, spin-polarised): 98 s (bands at 5 k-points) and 3.3 min (bands at 28 k-points) on 16 vCPUs.", "PBE0 single point with band energies (36 atoms, 4 k-points, bands at 1 k-point, spin-polarised): 3.2 min on 32 vCPUs (Intel Xeon).", "Together these used 21 vCPU-hours."]}}